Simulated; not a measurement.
{"formula": "Li3Sr2NbN4", "space_group": "Pnnm", "property": "effective masses", "method": {"name": "r²SCAN without spin–orbit coupling or phonons, as the bare bands' conductivity masses, averaged over each edge's carriers at 300 K", "program": "The DFT code and BoltzTraP2 26.3.1", "known_error": "In our tests against HSE06 with spin–orbit coupling, r²SCAN's mean masses were 8% off for the electrons of 12 semiconductors and 13% off for the holes of nine, which were mostly too light."}, "notes": ["A carrier's mass is the harmonic mean over directions.", "The distance to the next band is the least at one k-point, among the states within 0.1 eV of the edge.", "Coordinates of k are in the reciprocal axes of the conventional cell.", "The remaining notes are on the crystal's structure and ground state.", "The gap in r²SCAN is typically 20 to 30% too narrow, by our tests."], "values": {"electron_mass_mₑ": 0.85, "electron_masses_by_direction_mₑ": {"along a": 0.67, "along c": 0.77, "along b": 1.4}, "electron_density_of_states_mass_mₑ": 1.4, "effective_density_of_conduction_states_at_300_K_per_cm3": 4e+19, "conduction_bottom_at": "near k = (0.37, 0, 0)", "distance_to_the_next_conduction_band_eV": 0.0, "hole_mass_mₑ": 2.0, "hole_masses_by_direction_mₑ": {"along c": 0.9, "along b": 3.2, "along a": 9.6}, "hole_density_of_states_mass_mₑ": 3.8, "effective_density_of_valence_states_at_300_K_per_cm3": 1.9e+20, "valence_top_at": "near k = (0.37, 0, 0)", "distance_to_the_next_valence_band_eV": 0.0}, "structure": {"cell": {"a": 8.688, "b": 8.96, "c": 6.982}, "sites": [["Li", "4g", 0.2036, 0.4208, 0], ["Li", "8h", 0.0198, 0.3658, 0.2397], ["Sr", "4e", 0, 0, 0.2602], ["Sr", "4g", 0.2403, 0.7518, 0], ["Nb", "4g", 0.2864, 0.1368, 0], ["N", "4g", 0.0743, 0.2211, 0], ["N", "4g", 0.4538, 0.2822, 0], ["N", "8h", 0.1975, 0.5189, 0.2649]], "relaxed_in": "r²SCAN", "starting_structure": "a calculated one from the Materials Project"}, "ground_state": {"method": "r²SCAN", "program": "dft", "energy_above_hull_meV_per_atom": 0, "magnetic_order": "none"}, "run_times": {"this_property": ["r²SCAN single point with band energies, 6 runs (40 atoms, 16 k-points): from 12 s (bands at 26 k-points) to 63 s (bands at 320 k-points) on 16 vCPUs (AMD EPYC), summing to 4.7 min.", "r²SCAN single point with band energies (40 atoms, 16 k-points, bands at 2 k-points): 16 s on 4 vCPUs (AMD EPYC).", "BoltzTraP2, band interpolation and Boltzmann transport (40 atoms, 9 bands, 543 irreducible k-points): 13 s on 4 vCPUs (AMD EPYC).", "Together these used 77 vCPU-minutes."]}}